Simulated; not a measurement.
{"formula": "Ca6CuZn5", "space_group": "Cmmm", "property": "optical response and colour of a metal", "method": {"name": "r²SCAN", "program": "dft", "known_error": "In our tests on 21 metals, its reflectance near 633 nm missed the measured one by 4 percentage points in the median, but by 19 to 28 in copper, TiN and AuAl₂, and in an earlier test by 38 in VN."}, "notes": ["The spectrum is that of independent particles, without local fields or spin–orbit coupling. The free electrons' damping isn't calculated, but taken as 0.1 eV. The transitions between bands are smeared by 0.1 eV, and their lifetimes, which would smooth peaks and dips, are left out.", "A reflectance is a flat surface's at normal incidence, and the colour is that of its mirror reflection in daylight. They and ε are means over polarisations. The film is free-standing and has that mean ε, and the sunlight is AM1.5G. The sphere is far smaller than the wavelength, and a value for a range is a mean over photon energy. The dip is the lowest clear local minimum from 390 to 750 nm, and its place is only rough.", "The lowest plasmon is taken as the first energy at which ε₁ rises through zero with an ε₂ under 2, or under 5 if that zero is sharp. The strongest peak of energy loss can lie far higher. Over 8 eV ε₁ often grazes zero, so the plasmon can be many eV wide, and another zero could have counted. Its energy hasn't been tested against measurement."], "structure": {"cell": {"a": 5.142, "b": 15.435, "c": 7.254}, "sites": [["Ca", "4k", 0, 0, 0.245], ["Ca", "8n", 0, 0.3357, 0.2479], ["Cu", "2b", 0.5, 0, 0], ["Zn", "2c", 0.5, 0, 0.5], ["Zn", "4i", 0, 0.1717, 0], ["Zn", "4j", 0, 0.1672, 0.5]], "relaxed_in": "r²SCAN", "starting_structure": "a calculated one from the Alexandria database"}, "values": {"unscreened_plasma_energy_of_free_electrons_eV": 5.07, "least_unscreened_plasma_energy_over_polarisations_eV": 4.66, "polarisation_of_plasmon_and_onset": "along c", "lowest_plasmon_eV": 9.67, "interband_onset_eV": null, "reflectance_percent": {"450 nm": 50, "550 nm": 46, "633 nm": 49, "650 nm": 57}, "permittivity_at_633_nm": {"ε1": -3.1, "ε2": 5.2}, "dip_in_reflectance": {"wavelength_nm": 610, "reflectance_percent": 45}, "interband_ε2": {"0.5 eV": 54, "0.75 eV": 16, "1 eV": 7.4, "1.25 eV": 4.8, "1.5 eV": 3.9, "2 eV": 5.7, "3 eV": 7.0, "5 eV": 4.1}, "plasmonic_quality_−ε1/ε2_at_633_nm": 0.59, "colour_CIELAB": {"L*": 74, "a*": 2, "b*": -4, "C*": 4}, "sunlight_absorbed_by_an_opaque_piece_percent": 29, "daylight_through_a_10_nm_film_percent": 46, "width_of_hyperbolic_range_eV": 0.0, "absorption_of_a_small_sphere_in_water_um2_per_um3": {"400 to 700 nm": 35, "700 to 1350 nm": 4.9}, "mean_interband_ε2_from_800_to_2500_nm": 13}, "ground_state": {"method": "r²SCAN", "program": "dft", "energy_above_hull_meV_per_atom": 45, "magnetic_order": "none"}, "notes_on_the_results": {"notes": ["The free electrons' plasma energy is 5.07 eV (4.8 along a, 4.7 along b and 5.7 along c). The plasmon is given for light polarised along c, where the crystal conducts best. With the transitions between bands, the lowest plasmon lies at 9.67 eV, where that polarisation's ε₁ rises through zero and ε₂, with the free electrons' part, is 0.68.", "Up to 8 eV, the mean ε₂ of the transitions between bands has local peaks of 9.0 at 2.4 eV, 5.1 at 4.8 eV and 2.8 at 7.6 eV. For light polarised along c, the ε₂ of the transitions between bands is already over 1 at 0.3 eV, the lowest energy that is looked at, so no onset is given. A clear window, in which it stays under 1 just above the plasmon, is looked for only where the plasmon lies under 5 eV.", "At 633 nm, depending on the polarisation, it reflects 49% along a, 50% along b and 47% along c, a contrast of 2 points by the unrounded values.", "Between 0.5 and 5 eV, a small sphere of it in water absorbs with its most prominent peak at 1.91 eV, where its cross-section for each volume is 45 μm² per μm³ and ε is −4.0 + 4.4i for the polarisation that absorbs most. By 5 eV that cross-section has risen further, to 125. The sphere's plasmon needs ε₁ near −3.5 and a small ε₂."]}, "run_times": {"this_property": ["r²SCAN single point with independent-particle optics (12 atoms, 192 k-points, 96-point k-mesh for the optics, 182 bands, k·p interpolation between the k-points): 2.5 min on 4 vCPUs (AMD EPYC)."]}}